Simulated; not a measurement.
{"formula": "C6I2F4", "space_group": "P2_1/c", "property": "orbital make-up of the electronic states", "method": {"name": "r²SCAN+rVV10, with Löwdin's projections of the states", "program": "our DFT code", "known_error": "In our tests on 61 crystals, our DFT code and VASP agreed within 0.05 eV on a centre and 1 point on a share nine times in ten, but another choice of orbitals often changes a share by 10 to 60% of itself, and typically moves a centre by 0.1 eV, or by 0.3 for an early metal's d and 0.7 for a metal's p."}, "notes": ["Our DFT code projects the states on free atoms' orbitals, made orthogonal by Löwdin's method, and our own script averages over energy, so counts and shares are approximate.", "A shell's centre is the mean energy of the middle 80% of its filled states, over all its element's atoms, and its marks are the means around their 10% and 90% points. Its count includes its share of the bonds, so a formally empty shell has one too.", "Energies are from the valence-band top, and states are counted down to −12 eV. A shell may have gaps between its marks, so its centre is a mean and needn't be a level. Weight in a distant band can pull a mark far out, and the centre too.", "The shares of the highest filled and the lowest empty state are means over any states that are degenerate with them. Those within 0.3 eV can differ, since a flatter band nearby can outweigh that state.", "The rest of the states lies in shells that aren't named, such as most elements' outer s, or in no orbital, as between the atoms.", "These states are calculated without spin–orbit coupling, which would split I 5p.", "The remaining notes are on the crystal's structure and ground state.", "In a crystal of molecules, the gap in r²SCAN+rVV10 was typically 35 to 45% narrower than by G₀W₀ in our tests."], "caution": "Some of these results are doubtful; see the notes after them.", "values": {"filled_shells": {"C 2p": {"electrons_per_atom": 2.3, "centre_eV": -5.69, "lower_mark_eV": -10.1, "upper_mark_eV": -0.7}, "I 5p": {"electrons_per_atom": 4.8, "centre_eV": -1.8, "lower_mark_eV": -4.8, "upper_mark_eV": -0.4}, "F 2p": {"electrons_per_atom": 5.2, "centre_eV": -6.37, "lower_mark_eV": -9.5, "upper_mark_eV": -3.6}}, "shares_within_0.3_eV_of_the_valence_band_top_percent": {"I 5p": 59, "C 2p": 35, "F 2p": 5, "the rest": 1}, "shares_within_0.3_eV_of_the_conduction_band_bottom_percent": {"I 5p": 38, "C 2p": 25, "F 2p": 7, "the rest": 30}, "shares_of_the_highest_filled_state_percent": {"I 5p": 57, "C 2p": 36, "F 2p": 6, "the rest": 1}, "shares_of_the_lowest_empty_state_percent": {"I 5p": 30, "C 2p": 24, "F 2p": 9, "the rest": 37}}, "structure": {"cell": {"a": 6.123, "b": 11.517, "c": 5.654, "beta": 95}, "sites": [["C", "4e", 0.08, 0.1013, 0.1056], ["C", "4e", 0.1156, 0.5555, 0.3282], ["C", "4e", 0.1937, 0.0465, 0.9358], ["I", "4e", 0.2818, 0.6359, 0.069], ["F", "4e", 0.1638, 0.1979, 0.2063], ["F", "4e", 0.3801, 0.0942, 0.877]], "relaxed_in": "r²SCAN+rVV10", "starting_structure": "a measured one from the Crystallography Open Database"}, "ground_state": {"method": "r²SCAN+rVV10", "program": "our DFT code", "energy_above_hull_meV_per_atom": 348, "magnetic_order": "none"}, "notes_on_the_results": {"notes": ["What a shell has below the lowest energy that is counted, as in the 2s bands of N, O and F, is left out, so its count can be short. That limit may run through a band here, so the marks and centres of C 2p may depend on it."]}, "run_times": {"this_property": ["Our DFT code, r²SCAN+rVV10 single point with density of states (24 atoms, 60 k-points, 450-point k-mesh for the density of states): 56 s on 16 vCPUs (Intel Xeon)."]}}